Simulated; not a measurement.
{"material": "amorphous SiO₂/largely crystalline HfO₂ with an oxide layer of 50% Ca and 50% Sn", "family": "dipole layers between amorphous silica and largely crystalline hafnia", "design": {"dopant": "Sn", "codopant": "Ca", "share": 50}, "added_cations_1e14_per_cm2": {"Ca": 3.63, "Sn": 3.63}, "method": "Learned potentials made this structure. NEP89 quenched the two films, and PET-MAD relaxed them, and then, with every mass set to 25 u, melted the middle of the stack at 5000 K, held it at 3200 K for 4.5 ps, cooled it to 1400 K in 9 ps and then to 100 K, and relaxed it. r²SCAN at 500 eV (PAW, Γ point, dipole correction) then relaxed it for up to 12 steps, towards 0.12 eV/Å. Atoms tagged 0 stayed where the potentials put them, and those tagged 2 moved as one body. The undoped stacks' and crystalline oxides' values were calculated beforehand in the DFT code, with the same PAW files. A threshold shift is the vacuum step of a blank, which is the same stack with a layer of HfO₂, less this stack's.", "check_against_measurements": "This method missed its check: for six elements, differences between mean shifts were 0.32 V off, where 0.25 was allowed and predicting no change gives 0.44. That supports a large change's direction, and not its size. The other quantities are unchecked. No measured shift was compared for Ca. No measured shift was compared for Sn.", "limits": "There is no silicon channel, gate metal or fixed charge, and the layer was put at the interface by hand. The potentials have no explicit long-range electrostatics. PET-MAD's energies favour large dipoles more than r²SCAN's do, so it probably exaggerates differences between layers. The slab's free faces can set its gap. The melt's height is fixed by an assumed volume for each oxide, which the added thickness mostly repeats.", "note": "This is one small glass. Its step scatters from glass to glass by 0.6 to 1.2 V, depending on the layer, so only the mean of many is a prediction. A state's shares are as the DFT code divides it among the atoms, and another division would give other shares.", "zero_of_the_shifts": "The blank only adds HfO₂ to HfO₂, which should shift nothing, yet its vacuum step lies 0.26 ± 0.05 V from that of the stack with no layer, for an unknown cause. So the zero of these shifts is unsure by about that much, and those from the blank were mostly more negative than the measured ones.", "threshold_shift_of_all_cells_V": {"mean": -0.522, "standard_error": 0.074, "cells": 123, "mean_from_the_stack_with_no_layer": -0.273}, "r2SCAN": {"vacuum_step_hafnia_less_silica_eV": -0.885, "slab_gap_eV": 2.164, "highest_filled_state_shares": {"O": 0.94, "Si": 0.03, "Hf": 0.0, "Sn": 0.0, "Ca": 0.02}, "lowest_empty_state_shares": {"O": 0.56, "Si": 0.0, "Hf": 0.09, "Sn": 0.35, "Ca": 0.0}, "threshold_shift_V": -0.76, "largest_force_left_eV_per_angstrom": 0.109, "dopants": {"Ca": {"effective_coordination_number": 4.52, "oxygen_bond_angstrom": 2.334, "share_of_its_oxygens_on_Si": 0.44, "share_of_its_oxygens_on_Hf": 0.61}, "Sn": {"effective_coordination_number": 4.8, "oxygen_bond_angstrom": 2.033, "share_of_its_oxygens_on_Si": 0.39, "share_of_its_oxygens_on_Hf": 0.61}}, "Si_O_Si_bridges": 40, "oxygens_on_one_Si": 16, "O_O_bonds": 0}, "structure_from_the_learned_potentials": {"cell_angstrom": [10.5, 10.5, 29.0], "elements": "O O O O O O Si Si Si O O O Si O Si Si Si Si O O O O O Si O O O Si O O Si O O O Si O O O Si O O Si O O O O O Si Si O Si O O O O O Si O O Si O Si O Si Si Si O O Si O O O O Hf Hf O Hf Hf O O Hf O O O Hf O O O O O O O Hf O Hf O O O O O Hf Hf O O O Hf Hf Hf O Hf O Hf O O O Hf O Hf O O O O O Hf O O O O O Hf O O Hf O Hf O O O Hf O O Hf Hf O O O O Sn Sn Ca Ca O O Sn O Ca Ca O O O Sn O O O", "tags": "11001100000011010001100001110101101101101100000100001011100001010101011112222112122221212122212121222122211211112112121221211112221211111111221211111111111111111111", "positions_angstrom": [[2.25, 8.26, 13.086], [2.387, 5.492, 10.416], [2.245, 6.961, 6.042], [9.739, 0.756, 5.255], [10.394, 1.341, 10.601], [7.196, 8.008, 11.985], [4.377, 3.445, 6.823], [8.325, 4.834, 6.603], [2.793, 5.748, 6.97], [3.972, 4.904, 6.191], [1.731, 2.239, 8.893], [9.006, 8.667, 5.583], [1.843, 9.83, 13.358], [3.12, 0.165, 12.749], [6.05, 4.673, 8.831], [7.418, 9.572, 11.741], [5.438, 9.182, 6.659], [8.047, 7.608, 6.38], [8.058, 1.578, 7.026], [4.06, 0.411, 10.174], [3.683, 7.675, 10.857], [2.16, 9.079, 7.792], [0.265, 2.458, 6.832], [9.608, 6.411, 8.614], [4.755, 3.789, 8.383], [6.995, 3.935, 9.861], [4.226, 6.175, 12.926], [10.37, 10.278, 11.033], [3.973, 8.956, 5.984], [7.036, 3.857, 15.292], [6.451, 1.424, 6.903], [6.49, 10.295, 10.564], [0.77, 5.911, 12.384], [10.213, 9.863, 7.462], [0.784, 5.386, 10.879], [0.476, 3.803, 10.742], [1.187, 9.284, 5.385], [5.235, 5.841, 9.75], [3.673, 1.179, 11.588], [9.506, 5.06, 7.716], [9.957, 6.022, 10.148], [2.72, 6.895, 16.814], [5.422, 9.258, 8.302], [1.712, 4.614, 7.442], [3.032, 2.526, 6.709], [6.487, 8.022, 6.253], [5.645, 2.652, 6.191], [3.69, 6.373, 9.845], [9.346, 2.083, 6.166], [3.34, 6.514, 8.282], [2.411, 8.58, 6.256], [6.914, 4.845, 7.45], [7.272, 0.042, 13.025], [8.411, 7.38, 7.989], [0.702, 9.451, 9.933], [1.756, 6.807, 15.54], [1.109, 2.388, 10.378], [0.404, 7.352, 8.385], [8.251, 6.157, 5.666], [1.647, 2.975, 7.464], [6.047, 0.08, 6.1], [3.67, 7.698, 12.512], [5.942, 1.275, 8.436], [7.836, 4.176, 13.911], [10.173, 9.781, 5.841], [5.418, 0.005, 9.355], [8.738, 3.546, 5.682], [4.842, 8.551, 13.268], [0.667, 8.96, 8.406], [9.261, 4.654, 14.57], [0.516, 10.161, 12.498], [2.353, 2.158, 11.392], [4.218, 7.44, 16.451], [2.132, 4.295, 22.213], [9.129, 4.289, 22.219], [0.38, 0.154, 21.921], [0.386, 6.879, 23.314], [7.236, 9.591, 19.009], [6.112, 1.188, 15.628], [7.384, 5.404, 21.934], [8.775, 4.048, 16.659], [7.384, 0.155, 21.928], [5.635, 5.735, 23.745], [0.365, 2.876, 21.73], [3.882, 1.626, 23.314], [2.142, 7.8, 18.072], [2.13, 0.486, 23.731], [8.894, 4.823, 20.15], [5.629, 2.923, 23.698], [9.034, 8.999, 19.979], [2.141, 8.179, 23.677], [3.9, 8.128, 21.726], [0.377, 1.627, 23.313], [10.363, 6.678, 19.355], [3.89, 6.881, 23.313], [5.37, 4.94, 17.306], [9.136, 8.176, 23.691], [0.562, 0.007, 18.0], [2.136, 5.739, 23.737], [2.124, 2.925, 23.68], [5.636, 9.54, 22.209], [0.447, 8.709, 18.912], [9.132, 0.481, 23.739], [3.885, 0.155, 21.919], [5.64, 8.177, 23.689], [7.614, 2.946, 19.534], [5.462, 3.008, 16.436], [5.635, 4.29, 22.222], [4.038, 9.936, 17.95], [4.122, 4.682, 19.013], [2.137, 4.364, 19.866], [8.56, 8.083, 15.902], [5.627, 0.48, 23.737], [8.996, 10.097, 15.356], [9.792, 8.338, 17.354], [7.38, 1.627, 23.321], [3.931, 2.897, 17.865], [9.131, 9.54, 22.212], [9.276, 2.101, 15.77], [9.139, 5.733, 23.743], [3.89, 2.876, 21.732], [9.477, 3.205, 18.574], [3.888, 5.403, 21.929], [2.248, 3.748, 16.164], [8.878, 9.746, 11.06], [5.799, 4.058, 20.014], [7.148, 3.2, 17.651], [9.123, 2.924, 23.697], [7.378, 2.874, 21.736], [2.134, 9.545, 22.206], [0.288, 4.647, 17.012], [0.382, 5.401, 21.928], [3.827, 8.586, 19.36], [8.059, 5.992, 16.905], [0.306, 4.719, 19.045], [4.537, 6.701, 19.014], [7.96, 2.69, 13.223], [7.071, 7.335, 19.015], [6.091, 6.741, 17.276], [5.597, 9.416, 20.092], [0.38, 8.126, 21.728], [7.388, 6.881, 23.32], [0.426, 5.934, 14.306], [7.39, 8.125, 21.731], [2.776, 5.348, 17.41], [1.574, 4.192, 14.401], [6.622, 7.404, 15.207], [6.176, 6.962, 13.318], [8.504, 6.858, 20.176], [3.454, 3.963, 13.002], [4.938, 9.562, 15.829], [9.576, 7.374, 14.446], [1.606, 1.959, 16.608], [7.834, 1.136, 14.613], [6.845, 8.996, 17.139], [2.599, 1.05, 18.544], [6.888, 2.322, 11.206], [7.052, 5.208, 12.972], [4.011, 3.489, 15.162], [4.794, 2.194, 12.092], [0.182, 0.6, 16.138], [7.502, 1.018, 19.237], [1.539, 10.187, 14.902], [2.128, 9.49, 20.045]]}, "structure_after_r2SCAN": {"cell_angstrom": [10.5, 10.5, 29.0], "elements": "O O O O O O Si Si Si O O O Si O Si Si Si Si O O O O O Si O O O Si O O Si O O O Si O O O Si O O Si O O O O O Si Si O Si O O O O O Si O O Si O Si O Si Si Si O O Si O O O O Hf Hf O Hf Hf O O Hf O O O Hf O O O O O O O Hf O Hf O O O O O Hf Hf O O O Hf Hf Hf O Hf O Hf O O O Hf O Hf O O O O O Hf O O O O O Hf O O Hf O Hf O O O Hf O O Hf Hf O O O O Sn Sn Ca Ca O O Sn O Ca Ca O O O Sn O O O", "tags": "11001100000011010001100001110101101101101100000100001011100001010101011112222112122221212122212121222122211211112112121221211112221211111111221211111111111111111111", "positions_angstrom": [[2.41, 8.197, 13.04], [2.456, 5.415, 10.355], [2.245, 6.961, 6.042], [9.739, 0.756, 5.255], [10.469, 1.319, 10.657], [7.286, 7.878, 11.723], [4.377, 3.445, 6.823], [8.325, 4.834, 6.603], [2.793, 5.748, 6.97], [3.972, 4.904, 6.191], [1.731, 2.239, 8.893], [9.006, 8.667, 5.583], [1.956, 9.744, 13.289], [3.201, 0.11, 12.67], [6.05, 4.673, 8.831], [7.477, 9.463, 11.626], [5.438, 9.182, 6.659], [8.047, 7.608, 6.38], [8.058, 1.578, 7.026], [4.052, 0.355, 10.112], [3.722, 7.662, 10.798], [2.16, 9.079, 7.792], [0.265, 2.458, 6.832], [9.608, 6.411, 8.614], [4.755, 3.789, 8.383], [7.017, 3.927, 9.828], [4.386, 6.11, 12.778], [10.432, 10.246, 11.033], [3.973, 8.956, 5.984], [7.232, 3.708, 15.056], [6.451, 1.424, 6.903], [6.514, 10.263, 10.533], [0.931, 5.919, 12.305], [10.213, 9.863, 7.462], [0.851, 5.36, 10.826], [0.512, 3.784, 10.742], [1.187, 9.284, 5.385], [5.271, 5.845, 9.729], [3.737, 1.133, 11.524], [9.506, 5.06, 7.716], [9.996, 5.993, 10.134], [3.008, 6.697, 16.588], [5.422, 9.258, 8.302], [1.712, 4.614, 7.442], [3.032, 2.526, 6.709], [6.487, 8.022, 6.253], [5.645, 2.652, 6.191], [3.723, 6.35, 9.822], [9.346, 2.083, 6.166], [3.34, 6.514, 8.282], [2.411, 8.58, 6.256], [6.914, 4.845, 7.45], [7.362, -0.227, 13.014], [8.411, 7.38, 7.989], [0.765, 9.444, 9.925], [2.044, 6.626, 15.318], [1.162, 2.374, 10.394], [0.404, 7.352, 8.385], [8.251, 6.157, 5.666], [1.647, 2.975, 7.464], [6.047, 0.08, 6.1], [3.812, 7.645, 12.442], [5.942, 1.275, 8.436], [8.006, 4.016, 13.666], [10.173, 9.781, 5.841], [5.429, -0.01, 9.339], [8.738, 3.546, 5.682], [5.026, 8.461, 13.156], [0.667, 8.96, 8.406], [9.44, 4.488, 14.297], [0.584, 10.051, 12.484], [2.445, 2.154, 11.36], [4.494, 7.248, 16.216], [2.477, 4.028, 21.913], [9.474, 4.022, 21.919], [0.725, -0.113, 21.622], [0.73, 6.612, 23.015], [7.567, 9.38, 18.751], [6.35, 1.028, 15.442], [7.728, 5.137, 21.634], [9.006, 3.898, 16.385], [7.728, -0.112, 21.628], [5.979, 5.468, 23.446], [0.709, 2.608, 21.43], [4.226, 1.359, 23.014], [2.434, 7.601, 17.834], [2.475, 0.219, 23.432], [9.232, 4.593, 19.846], [5.974, 2.656, 23.399], [9.362, 8.775, 19.722], [2.485, 7.912, 23.378], [4.244, 7.861, 21.426], [0.721, 1.36, 23.014], [10.675, 6.454, 19.072], [4.235, 6.614, 23.014], [5.628, 4.745, 17.071], [9.481, 7.909, 23.392], [0.792, -0.159, 17.84], [2.481, 5.472, 23.438], [2.468, 2.658, 23.38], [5.98, 9.274, 21.91], [0.754, 8.506, 18.675], [9.477, 0.214, 23.439], [4.229, -0.112, 21.62], [5.985, 7.91, 23.389], [7.945, 2.721, 19.237], [5.69, 2.83, 16.212], [5.98, 4.023, 21.922], [4.3, 9.765, 17.665], [4.423, 4.479, 18.789], [2.433, 4.127, 19.589], [8.81, 7.955, 15.694], [5.971, 0.213, 23.437], [9.205, 9.975, 15.219], [10.074, 8.152, 17.124], [7.724, 1.36, 23.021], [4.206, 2.698, 17.643], [9.476, 9.273, 21.912], [9.518, 1.974, 15.494], [9.483, 5.466, 23.443], [4.234, 2.609, 21.433], [9.798, 3.002, 18.244], [4.232, 5.136, 21.629], [2.491, 3.584, 15.911], [8.925, 9.756, 10.971], [6.132, 3.84, 19.736], [7.419, 3.009, 17.389], [9.467, 2.657, 23.397], [7.722, 2.607, 21.436], [2.478, 9.278, 21.906], [0.517, 4.562, 16.673], [0.726, 5.134, 21.628], [4.142, 8.406, 19.059], [8.308, 5.822, 16.666], [0.62, 4.514, 18.725], [4.832, 6.501, 18.758], [8.129, 2.511, 13.002], [7.368, 7.128, 18.768], [6.358, 6.541, 17.036], [5.916, 9.221, 19.791], [0.724, 7.859, 21.429], [7.732, 6.614, 23.021], [0.616, 5.759, 14.207], [7.734, 7.858, 21.431], [3.038, 5.148, 17.184], [1.788, 4.018, 14.16], [6.877, 7.223, 14.965], [6.351, 6.823, 13.106], [8.822, 6.618, 19.884], [3.65, 3.906, 12.8], [5.225, 9.389, 15.56], [9.816, 7.24, 14.25], [1.779, 1.861, 16.479], [8.055, 0.987, 14.432], [7.098, 8.8, 16.907], [2.875, 0.879, 18.33], [6.988, 2.233, 11.033], [7.194, 5.049, 12.751], [4.237, 3.315, 14.927], [4.917, 2.101, 11.969], [0.362, 0.495, 16.022], [7.868, 0.8, 18.921], [1.707, 10.089, 14.833], [2.456, 9.295, 19.766]]}, "run_times": ["melt and quench of 2 cells with the learned potential PET-MAD, 64 runs (164 atoms): 2,916 to 5,098 s each on 4 vCPUs (AMD EPYC, Intel Xeon).", "r²SCAN relaxation, 128 runs (164 atoms): 119 to 1,020 s each on 16 vCPUs (AMD EPYC, Intel Xeon).", "HSE06 single point, 2 runs (164 atoms): 821 to 843 s each on 16 vCPUs (Intel Xeon)."]}